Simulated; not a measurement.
{"formula": "YTiO3", "space_group": "Pnma", "property": "the elastic constants, and the bulk, shear and Young's moduli", "method": {"name": "small strains, starting from the crystal as relaxed in r²SCAN+D3", "program": "our DFT code", "run_in": "r²SCAN+D3", "as_run": ["Our DFT code strained the relaxed crystal, in r²SCAN+D3."], "in_general": "The cell is strained slightly along each independent direction, its atoms are relaxed, and the elastic constants are read from the stresses, in the ground state's own method and magnetic order. The moduli are Hill's means for a dense polycrystal at 0 K. They say how a perfect crystal gives at first, and nothing of when it yields or breaks. Our DFT code, VASP or ABINIT gives the forces and stresses, and our own scripts fit the constants to them. Outside our DFT code they also relax the atoms, and they correct VASP's stress for its cutoff."}, "notes": ["Our DFT code strained the relaxed crystal, in r²SCAN+D3."], "structure": {"cell": {"a": 5.696, "b": 7.567, "c": 5.285}, "sites": [["Y", "4c", 0.0755, 0.25, 0.4758], ["Ti", "4a", 0, 0, 0], ["O", "4c", 0.4569, 0.25, 0.6227], ["O", "8d", 0.1926, 0.5571, 0.6898]], "relaxed_in": "r²SCAN+D3", "starting_structure": "a measured one from the Crystallography Open Database"}, "values": {"bulk_modulus_in_GPa": 199, "shear_modulus_in_GPa": 86, "Young's_modulus_in_GPa": 225}, "notes_on_the_results": {"notes": ["Elastic constants in GPa (atoms relaxed under strains of about 1%, x along a and y in the plane of a and b): C₁₁ = 327, C₁₂ = 155, C₁₃ = 168, C₂₂ = 305, C₂₃ = 114, C₃₃ = 300, C₄₄ = 77.6, C₅₅ = 89.4, C₆₆ = 103.", "A polycrystal, by Hill's mean: bulk modulus 199 GPa, shear modulus 85.9 GPa, Young's modulus 225 GPa, Poisson's ratio 0.31."]}, "run_times": {"this_calculation": ["Our DFT code, r²SCAN+D3 relaxation in a fixed cell for the elastic constants, 7 runs (20 atoms, 1,404 k-points, spin-polarised): from 2.5 min (1 step) to 24 min (5 steps) on 16 vCPUs, summing to 87 min."]}}